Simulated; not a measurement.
{"formula": "LaGa2Ge2", "space_group": "I4/mmm", "property": "Bader charges", "method": {"name": "r²SCAN, with Bader's analysis of the density", "program": "our DFT code", "known_error": "In our tests on over 100 crystals, our DFT code's and VASP's mean charges of an element differed by 0.01 e in the median, and by about 0.3 e at most, in perchlorates, where our DFT code's match a calculation with all the electrons."}, "notes": ["A Bader charge is not an oxidation state: in a salt it's usually smaller, and in an alloy it also counts how the atoms share the space.", "Our own script averages the atoms' charges, and gives any maximum of the density on a bond between two like atoms of a non-metal or metalloid to those atoms.", "Electrons between the atoms, as in an electride, count as an atom's unless the density has a maximum there."], "caution": "The crystal's structure or ground state is in some doubt; see the notes after the results.", "values": {"mean_charges_e": {"La": 1.56, "Ga": -0.08, "Ge": -0.7}, "mean_basin_volumes_Å3": {"La": 23.2, "Ga": 18.4, "Ge": 23.0}}, "structure": {"cell": {"a": 4.786, "c": 9.264}, "sites": [["La", "2a", 0, 0, 0], ["Ga", "4e", 0, 0, 0.3656], ["Ge", "4d", 0, 0.5, 0.25]], "relaxed_in": "r²SCAN", "starting_structure": "a calculated one from the Open Quantum Materials Database"}, "ground_state": {"method": "r²SCAN", "program": "our DFT code", "energy_above_hull_meV_per_atom": 92, "magnetic_order": "none"}, "notes_on_the_results": {"notes": ["The remaining notes are on the crystal's structure and ground state.", "Another structure of this formula, one built by analogy with a form of LaAl₂Ge₂, in space group P-3m1, lies 55 meV per atom below the crystal."]}, "run_times": {"this_property": ["Our DFT code, r²SCAN single point with Bader charges (5 atoms, 864 k-points): 28 s on 4 vCPUs (Intel Xeon)."]}}